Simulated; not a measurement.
{"formula": "LaSiP", "space_group": "Cmcm", "property": "optical response and colour of a metal", "method": {"name": "r²SCAN", "program": "dft", "known_error": "In our tests on 21 metals, its reflectance near 633 nm missed the measured one by 4 percentage points in the median, but by 19 to 28 in copper, TiN and AuAl₂, and in an earlier test by 38 in VN."}, "notes": ["The spectrum is that of independent particles, without local fields or spin–orbit coupling. The free electrons' damping isn't calculated, but taken as 0.1 eV. The transitions between bands are smeared by 0.1 eV, and their lifetimes, which would smooth peaks and dips, are left out.", "r²SCAN misplaces the f levels of La, so the transitions from or to them are unreliable.", "The lowest plasmon is taken as the first energy at which ε₁ rises through zero with an ε₂ under 2, or under 5 if that zero is sharp. The strongest peak of energy loss can lie far higher. Over 8 eV ε₁ often grazes zero, so the plasmon can be many eV wide, and another zero could have counted. Its energy hasn't been tested against measurement."], "structure": {"cell": {"a": 4.199, "b": 15.361, "c": 4.324}, "sites": [["La", "4c", 0, 0.1311, 0.25], ["Si", "4c", 0, 0.4719, 0.25], ["P", "4c", 0, 0.3298, 0.25]], "relaxed_in": "r²SCAN", "starting_structure": "a calculated one from the Alexandria database"}, "values": {"unscreened_plasma_energy_of_free_electrons_eV": 4.18, "least_unscreened_plasma_energy_over_polarisations_eV": 0.74, "polarisation_of_plasmon_and_onset": "along c", "lowest_plasmon_eV": 15.01, "interband_onset_eV": null, "reflectance_percent": {"450 nm": 40, "550 nm": 34, "633 nm": 34, "650 nm": 36}, "permittivity_at_633_nm": {"ε1": 9.2, "ε2": 7.6}, "dip_in_reflectance": {"wavelength_nm": 600, "reflectance_percent": 32}, "interband_ε2": {"0.5 eV": 11, "0.75 eV": 2.9, "1 eV": 3.1, "1.25 eV": 5.4, "1.5 eV": 5.4, "2 eV": 7.6, "3 eV": 12, "5 eV": 9.8}, "colour_CIELAB": {"L*": 65, "a*": -1, "b*": -6, "C*": 6}, "sunlight_absorbed_by_an_opaque_piece_percent": 52, "daylight_through_a_10_nm_film_percent": 46, "width_of_hyperbolic_range_eV": 1.52, "absorption_of_a_small_sphere_in_water_um2_per_um3": {"400 to 700 nm": 14, "700 to 1350 nm": 8.2}, "mean_interband_ε2_from_800_to_2500_nm": 4.6}, "ground_state": {"method": "r²SCAN", "program": "dft", "energy_above_hull_meV_per_atom": 98, "magnetic_order": "none"}, "notes_on_the_results": {"notes": ["A reflectance is a flat surface's at normal incidence, and the colour is that of its mirror reflection in daylight. They and ε are means over polarisations. The film is free-standing, and the sunlight is AM1.5G. The sphere is far smaller than the wavelength, and a value for a range is a mean over photon energy. The dip is the lowest clear local minimum from 390 to 750 nm, and its place is only rough.", "The crystal is so anisotropic that the film is calculated from the whole tensor of ε, and not from its mean. The film's value is the daylight that passes through flat grains which are much wider than the wavelength, averaged over all their orientations, for unpolarised light that falls face on. A single crystal 10 nm thick would pass 36 to 58%, depending on its orientation. A film whose grains are far smaller than its thickness would pass 42%, by Bruggeman's effective medium. We haven't tested either model of the grains against a measured film, and grains of a size between them can give a value outside both.", "The free electrons' plasma energy is 4.18 eV (3.8 along a, 0.7 along b and 6.1 along c). The plasmon is given for light polarised along c, where the crystal conducts best. That polarisation's ε₁ first rises through zero at 1.99 eV, but with an ε₂ of 3.4 that is too damped to count as a plasmon. With such a loss a zero counts only if its width is under a fifth of its energy, and this one's width is 0.48 eV. The lowest zero that is sharp, or has little loss, is the plasmon at 15.01 eV.", "Up to 8 eV, the mean ε₂ of the transitions between bands has a local peak of 13 at 3.6 eV. For light polarised along c, the ε₂ of the transitions between bands is already over 1 at 0.3 eV, the lowest energy that is looked at, so no onset is given. A clear window, in which it stays under 1 just above the plasmon, is looked for only where the plasmon lies under 5 eV.", "At 633 nm, by axis, ε is 7.1 + 4.4i along a, 21 + 15i along b and −0.39 + 3.2i along c. Depending on the polarisation, it reflects 26% along a, 47% along b and 28% along c, a contrast of 21 points.", "Between 0.5 and 5 eV, a small sphere of it in water absorbs with its most prominent peak at 1.79 eV, where its cross-section for each volume is 28 μm² per μm³ and ε is −3.5 + 2.7i for the polarisation that absorbs most. By 5 eV that cross-section has risen further, to 51. The sphere's plasmon needs ε₁ near −3.5 and a small ε₂.", "From 0.3 eV, the lowest energy that is looked at, to 1.82 eV the crystal is hyperbolic: ε₁ is negative for one polarisation and positive for another, and in both larger in size than ε₂. The loss matters least at 0.96 eV, where ε is −2.1 + 5.1i along a, 22 + 2.6i along b and −43 + 6.8i along c. Its upper end is set by the negative ε₁, and just beyond it ε is −2.6 + 2.7i along c."]}, "run_times": {"this_property": ["r²SCAN single point with independent-particle optics (6 atoms, 450 k-points, 225-point k-mesh for the optics, 85 bands, k·p interpolation between the k-points): 32 s on 4 vCPUs (AMD EPYC)."]}}